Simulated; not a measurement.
{"formula": "Sc4HfAl2", "space_group": "R-3m", "property": "a calculation that gave no result", "of": {"calculation": "magnetocrystalline anisotropy", "settings": {"functional": "r2SCAN", "self-consistent": false}}, "method": {"name": "magnetocrystalline anisotropy, for the crystal as relaxed in r²SCAN", "program": "dft"}, "caution": "The crystal's structure or ground state is in some doubt; see the notes after the results.", "structure": {"cell": {"a": 4.853, "c": 22.09}, "sites": [["Sc", "6c", 0, 0, 0.1349], ["Sc", "6c", 0, 0, 0.407], ["Hf", "3a", 0, 0, 0], ["Al", "6c", 0, 0, 0.2713]], "relaxed_in": "r²SCAN", "starting_structure": "a calculated one from the Alexandria database"}, "ground_state": {"method": "r²SCAN", "program": "dft", "energy_above_hull_meV_per_atom": 88, "magnetic_order": "antiferromagnetic"}, "notes_on_the_results": {"notes": ["The anisotropy is not settled, since the spins' response to spin–orbit coupling could not be solved.", "The remaining notes are on the crystal's structure and ground state.", "Only some starts reach its moments, and DFT often gives such a metal moments that the real one lacks, so this one's may not be real."]}, "run_times": {"this_calculation": ["r²SCAN single point with force-theorem magnetic anisotropy, stopped by an error (14 atoms, 128 k-points, spin-polarised): 26 s on 16 vCPUs (AMD EPYC)."]}}